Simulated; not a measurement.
{"formula": "C6H7NO2S", "space_group": "Pc", "property": "spin–orbit splittings at the band edges", "method": {"name": "r²SCAN with spin–orbit coupling", "program": "dft", "known_error": "In our tests on 11 semiconductors with no atom heavier than tellurium, r²SCAN's split-off energies were typically 5% under the measured ones (in Carrier and Wei, arXiv:cond-mat/0403409), while its gaps are usually too narrow, and its spin splittings have had only one test against measurement (Sakano et al., arXiv:1205.3005)."}, "notes": ["The bands, and so the gap, were made self-consistent with spin–orbit coupling, with no atom moved.", "Coordinates of k are in the reciprocal axes of the conventional cell.", "The remaining notes are on the crystal's structure and ground state.", "In a crystal of molecules, the gap in r²SCAN+rVV10 was typically 35 to 45% narrower than by G₀W₀ in our tests."], "caution": "The crystal's structure or ground state is in some doubt; see the notes after the results.", "structure": {"cell": {"a": 8.065, "b": 4.902, "c": 8.644, "beta": 108.08}, "sites": [["C", "2a", 0, 0.0329, 0], ["C", "2a", 0.0053, 0.4161, 0.8229], ["C", "2a", 0.1729, 0.0831, 0.0884], ["C", "2a", 0.1783, 0.4634, 0.9124], ["C", "2a", 0.2614, 0.2991, 0.0449], ["C", "2a", 0.918, 0.2006, 0.8684], ["H", "2a", 0.2486, 0.3701, 0.379], ["H", "2a", 0.2391, 0.0484, 0.6898], ["H", "2a", 0.3959, 0.3391, 0.1143], ["H", "2a", 0.5999, 0.4838, 0.8774], ["H", "2a", 0.5978, 0.1863, 0.974], ["H", "2a", 0.9294, 0.1362, 0.5303], ["H", "2a", 0.9385, 0.4559, 0.2203], ["O", "2a", 0.6532, 0.275, 0.607], ["O", "2a", 0.6674, 0.152, 0.2632], ["N", "2a", 0.5797, 0.2784, 0.8643], ["S", "2a", 0.6962, 0.1388, 0.7622]], "relaxed_in": "r²SCAN+rVV10", "starting_structure": "a measured one from the Crystallography Open Database"}, "values": {"r²SCAN_gap_without_the_coupling_eV": 4.19, "r²SCAN_gap_with_the_coupling_eV": 4.19, "valence_top_at": "near k = (0.5, 0.5, −0.17)", "conduction_bottom_at": "near k = (0.5, 0.42, 0)", "valence_spin_splitting_meV": 0, "valence_spin_splitting_coefficient_α_eV_Å": "under 0.05", "conduction_spin_splitting_meV": 0}, "ground_state": {"method": "r²SCAN+rVV10", "program": "dft", "energy_above_hull_meV_per_atom": 222, "magnetic_order": "none"}, "notes_on_the_results": {"notes": ["Without the coupling, neither edge is a threefold level that lies clear of the other bands, so no split-off energy is given.", "Spins at the valence edge: the band's two branches lie within 1 meV of each other. Near the zone-boundary point k = (0.5, 0.5, 0) they have no splitting that is linear in k, or one with a coefficient under 0.05 eV Å.", "Spins at the conduction edge: the band's two branches lie within 1 meV of each other. The edge lies 0.107 Å⁻¹ from the zone-boundary point k = (0.5, 0.5, 0), where time reversal makes them meet, and 7.8 meV lower than the band there. That is more than the splitting, so the edge has been moved by something else, and no linear coefficient describes it.", "The remaining notes are on the crystal's structure and ground state.", "The crystal's relaxation moved far from the starting structure.", "Its volume ends 8% smaller and its cell's b ends 11% shorter than in the measured structure from which it began. The calculation leaves out thermal and zero-point expansion.", "Another structure of this formula, a measured one (COD 2018597) in space group P2_1/c, made of separate C₆H₇O₂NS molecules whose atoms are bonded differently, lies 58 meV per atom below the crystal."]}, "run_times": {"this_property": ["r²SCAN single point (34 atoms, 32 k-points): 18 s on 4 vCPUs (Intel Xeon).", "r²SCAN single point (34 atoms, 120 k-points): 14 s on 16 vCPUs (Intel Xeon).", "r²SCAN single point with band energies, 3 runs (34 atoms, 32 k-points): from 11 s (bands at 10 k-points) to 28 s (bands at 90 k-points) on 16 vCPUs (Intel Xeon), summing to 58 s.", "r²SCAN+SOC single point with band energies (34 atoms, 32 k-points, with a search for the band edges over many further k-points): 1.8 min on 16 vCPUs (Intel Xeon).", "Together these used 49 vCPU-minutes."]}}